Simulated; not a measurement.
{"title": "On amorphous SiO₂ with 4.1 F per nm², one Si atom takes 1 NMe₂ in exchange for the surface's halide", "sort": "ligand exchange", "process": "A model of a step in thermal atomic layer etching. Materials and reagents are varied systematically, so this pair needn't be a known or workable etch.", "surface": "amorphous SiO₂ with 4.1 F per nm². The reacting atom is one of the top Si atoms, chosen for its bonds to F. It starts with 3 O and 1 F as neighbours, of which 1 F is terminal.", "notation": "Each energy is that of its equation's right side less the left, so it's negative where energy is released. What isn't in square brackets is a gas. NMe₂ is dimethylamide.", "series": [{"series": "On fluorides and fluorinated surfaces, a metal atom takes 1 NMe₂ in exchange for the surface's halide", "what_changes": "the surface", "here": "amorphous SiO₂ with 4.1 F per nm²"}, {"series": "On amorphous SiO₂ with 4.1 F per nm², one Si atom takes 1 of an anionic ligand in exchange for the surface's halide", "what_changes": "the ligand", "here": "NMe₂"}], "method": {"slab": "The slab was cut from a glass that the learned potential PET-MAD-S 1.6 quenched from the melt, and that r²SCAN+rVV10 relaxed to zero stress. Its lower part is held, and the cut bonds there are capped with H or OH. That potential chose which silanols to condense, and annealed the top, and r²SCAN+rVV10 then chose among several forms. F took the place of every silanol's OH, and one Si bears two. A search with that potential then led to a lower form of its top, which DFT confirmed and relaxed. For this record DFT relaxed all but the 43 held atoms of the slab's 95 (Si₂₉H₆O₅₄F₆), in a periodic cell of 12.05 by 12.04 Å at 91° (1.45 nm²) that is 30 Å high.", "dft": "Plane-wave PAW DFT in our DFT code, with a cutoff of 570 eV (around which the plane waves fade out), the Γ point alone, Gaussian smearing of 0.02 eV and a dipole correction. Each gas is one molecule in a box, at the same cutoff. Structures were converged on r²SCAN+rVV10's own forces, to 0.03 eV/Å unless a doubt says otherwise, by our optimiser, in which a learned potential only chooses the next point. Each energy is then a single point with a search for lower electronic states, magnetic ones included. The values in HSE06-D3(BJ), rev-vdW-DF2, RPBE and ωB97M-V are such single points on r²SCAN+rVV10's structures, and not those methods' own minima or saddles. RPBE has no dispersion term, so can put a state that dispersion binds, as it does a large adsorbed molecule, far too high.", "search": "Each changed surface was searched with the potential PET-MAD-S 1.6, learned from r²SCAN without spin, with D3(BJ) added, in 144 relaxations from random starts, short hot dynamics, ligands placed anew and hops of anions. Only forms in which every ligand is whole and bonded to the reacting atom, and no other metal atom has moved by over 1.6 Å, were counted. Molecules' shapes and spins were searched with the learned potential OrbMol-v2. DFT relaxed the lowest one or few of each, and its own lowest is given. A lower form may exist."}, "known_errors": ["This sort missed our check against the temperatures at which chlorosilanes and TiCl₄ begin to etch fluoride powders, which tests only an order. Over 17 cases, the energy of an atom's whole removal from one flat face in r²SCAN+rVV10 put 28 of 38 like pairs (74%) in the measured order, where the mark was 75% and chance gives 50%. Those cases rest on seven slabs, and no other ligand or sort of surface was tested.", "A search with twice the effort and another seed led DFT to a form of one of the changed surfaces over 0.1 eV lower in 11 of 46 repeated cases (by up to 1.33 eV). Those repeats were made without any deeper search. On halides, slabs with 1.5 to 2.1 times the atoms changed 12 cases' energies by 0.076 eV on average (2.1% of their mean size), and by at most 0.22. VASP, on the same structures and where it found the same total moments, changed 26 cases' energies by 0.035 eV on average (1.3% of their mean size), and by at most 0.18. A finer k-mesh changed 24 cases' energies by 0.007 eV on average (0.2% of their mean size), and by at most 0.08.", "With two or more ligands on the atom, one search alone can miss a far lower form. ", "Molecules and crystals passed our check of the changes between like cases, against measured or tabulated enthalpies, which include the vibrations that these energies lack. r²SCAN+rVV10's mean errors, with their shares of the enthalpies' mean size, were 0.17 eV (5%) for 19 sublimations of halides, 0.10 eV (9%) for 13 gaseous dimers and adducts, 0.31 eV (33%) for 9 gas reactions that each exchange two to four F for Cl (half of it from InF₃ alone) and 0.33 eV (35%) for 4 reactions that form gaseous acetylacetonates. In the first two groups its values mostly lie above the enthalpies. On r²SCAN+rVV10's structures the four shares were 4, 8, 50 and 52% in HSE06-D3(BJ); 11, 10, 39 and 46% in rev-vdW-DF2; 43, 42, 41 and 53% in RPBE; 4, 5, 35 and 24% in ωB97M-V.", "Energies are electronic ones, extrapolated to no smearing, with no zero-point, thermal or entropy terms and no spin–orbit coupling. They hold for this slab and coverage, and the slab's size wasn't varied for this case.", "These are differences between minima. No barrier was calculated, nor any decomposition of the ligands, and each gas is the one written molecule, though some would condense or form larger ones."], "values": [{"quantity": "energy to take up the last ligand from its acid", "definition": "[the starting surface] + HNMe₂ → [the surface with 1 NMe₂ on its Si atom and 1 F fewer] + HF", "eV": {"r²SCAN+rVV10": 0.76, "HSE06-D3(BJ)": 0.64, "rev-vdW-DF2": 0.67, "RPBE": 0.91, "ωB97M-V": 0.67}, "agreement": "The 4 methods with dispersion agree on the sign, and span 0.12 eV, or 16% of r²SCAN+rVV10's value. RPBE, without dispersion, has the same sign as r²SCAN+rVV10."}, {"quantity": "energy to take up the last ligand from another reagent", "definition": "[the starting surface] + Ga(NMe₂)₃ → [the surface with 1 NMe₂ on its Si atom and 1 F fewer] + GaF(NMe₂)₂", "eV": {"r²SCAN+rVV10": 0.02, "HSE06-D3(BJ)": -0.05, "rev-vdW-DF2": -0.02, "RPBE": 0.0, "ωB97M-V": -0.03}, "agreement": "The 4 methods with dispersion lie on both sides of zero, and span 0.07 eV."}], "notes": ["In the search for the surface with 1 NMe₂ on its Si atom and 1 F fewer, the learned potential met a form 0.17 eV below its own lowest, in which a ligand was no longer bonded to the reacting atom, and which DFT didn't calculate. That form was passed over, so the state may be metastable."], "states": {"about": "All of these are r²SCAN+rVV10's, unless a key names another method. An atom's number is its place in the cell, and a bonded neighbour is any atom within about 1.3 times the sum of the covalent radii. A slab's gap and edges are those of the whole thin slab at its k-points, surface states and underside included, so they aren't the material's own. The dipole is the whole cell's, and is positive where its positive end is on top. Numbers differ from state to state. Positions are those of the reacting atom, its ligands and their bonded neighbours, or of the atoms around a vacancy, with the vacuum along +z.", "each": [{"state": "the starting surface", "formula": "Si₂₉H₆O₅₄F₆", "bonded_neighbours_Å": {"Si75": "F90 1.56, O89 1.61, O80 1.61, O73 1.61"}, "bonds_that_tie_it_to_the_surface_Å": {"Si75": [1.61, 1.61, 1.61]}, "bader_charges_e": {"Si75": 3.37}, "gap_eV": {"r²SCAN+rVV10": 6.57, "HSE06-D3(BJ)": 7.71}, "band_edges_from_the_vacuum_eV": {"r²SCAN+rVV10": {"highest_filled": -9.01, "lowest_empty": -2.44}, "HSE06-D3(BJ)": {"highest_filled": -9.99, "lowest_empty": -2.28}}, "dipole_e_Å": -1.03, "positions_Å": "O73 2.73 8.65 15.10; Si75 1.74 7.45 15.52; O80 0.31 8.04 15.96; O89 1.54 6.39 14.32; F90 2.35 6.68 16.74"}, {"state": "the surface with 1 NMe₂ on its Si atom and 1 F fewer", "formula": "Si₂₉C₂H₁₂NO₅₄F₅", "bonded_neighbours_Å": {"Si75": "O89 1.62, O80 1.63, O73 1.64, N95 1.67"}, "bonds_that_tie_it_to_the_surface_Å": {"Si75": [1.62, 1.63, 1.64]}, "ligands'_bonds_to_metal_atoms_Å": ["NMe₂: N95–Si75 1.67"], "rise_from_its_starting_place_Å": 0.02, "bader_charges_e": {"Si75": 3.33, "N95": -1.59, "sum over the ligands": -0.76}, "gap_eV": {"r²SCAN+rVV10": 3.98, "HSE06-D3(BJ)": 4.89}, "band_edges_from_the_vacuum_eV": {"r²SCAN+rVV10": {"highest_filled": -5.91, "lowest_empty": -1.93}, "HSE06-D3(BJ)": {"highest_filled": -6.64, "lowest_empty": -1.76}}, "dipole_e_Å": -0.61, "positions_Å": "O73 2.64 8.71 15.04; Si75 1.77 7.42 15.54; O80 0.32 8.02 15.96; O89 1.53 6.38 14.32; N95 2.56 6.62 16.78; C96 2.72 5.18 16.90; C97 3.03 7.36 17.94; H98 2.36 4.69 15.99; H99 2.15 4.78 17.75; H100 3.77 4.92 17.04; H101 2.86 8.43 17.82; H102 2.52 7.03 18.85; H103 4.11 7.21 18.09"}, {"state": "HNMe₂", "formula": "C₂H₇N", "bonded_neighbours_Å": {"H1": "N2 1.01"}, "bader_charges_e": {"H1": 0.34, "N2": -1.03}}, {"state": "HF", "formula": "HF", "bonded_neighbours_Å": {"H1": "F2 0.92"}, "bader_charges_e": {"H1": 0.72, "F2": -0.72}}, {"state": "Ga(NMe₂)₃", "formula": "GaC₆H₁₈N₃", "bonded_neighbours_Å": {"Ga1": "N11 1.81, N20 1.81, N2 1.81"}, "bader_charges_e": {"Ga1": 1.65, "N20": -1.27}}, {"state": "GaF(NMe₂)₂", "formula": "GaC₄H₁₂N₂F", "bonded_neighbours_Å": {"Ga1": "F2 1.76, N3 1.79, N12 1.79"}, "bader_charges_e": {"Ga1": 1.75, "F2": -0.75, "N12": -1.28}}]}, "notes_on_the_results": {"doubts": ["This is one patch of 1.5 nm² of one glass, whose sites differ from each other and from other patches'. It has strained small rings, and hollows about 5 Å deep. Its highest filled level lies at its back."]}, "run_times": ["r²SCAN+rVV10 relaxation in our DFT code, with the learned potential PET-MAD choosing the steps, 2 runs (95 to 103 atoms): 63 to 95 s each on 16 vCPUs (AMD EPYC, Intel Xeon).", "r²SCAN+rVV10 single point in our DFT code, with a search for lower electronic states, 2 runs (95 to 103 atoms): 70 to 131 s each on 16 vCPUs (AMD EPYC, Intel Xeon).", "search for low forms with the learned potential PET-MAD and D3(BJ) (95 atoms): 1,402 s on 32 vCPUs (Intel Xeon).", "rev-vdW-DF2 single point in our DFT code, with a search for lower electronic states, 2 runs (95 to 103 atoms): 44 to 52 s each on 16 vCPUs (AMD EPYC).", "RPBE single point in our DFT code, with a search for lower electronic states, 2 runs (95 to 103 atoms): 36 to 45 s each on 16 vCPUs (AMD EPYC, Intel Xeon).", "HSE06-D3(BJ) single point in our DFT code, with a search for lower electronic states (95 atoms): 13 s on one H200.", "ωB97M-V single point in our DFT code, with a search for lower electronic states (95 atoms): 22 s on one H200.", "search for low forms with the learned potential PET-MAD and D3(BJ) (103 atoms): 1,406 s on 16 vCPUs (Intel Xeon).", "HSE06-D3(BJ) single point in our DFT code, with a search for lower electronic states (103 atoms): 457 s on 16 vCPUs (Intel Xeon).", "ωB97M-V single point in our DFT code, with a search for lower electronic states (103 atoms): 485 s on 16 vCPUs (AMD EPYC).", "search for a molecule's low forms with the learned potential OrbMol-v2, 4 runs (2 to 28 atoms): 16 to 105 s each on 8 vCPUs (AMD EPYC, Intel Xeon).", "r²SCAN+rVV10 relaxation of a molecule in our DFT code, with the learned potential OrbMol-v2 choosing the steps, 4 runs (2 to 28 atoms): 12 to 39 s each on 16 vCPUs (AMD EPYC).", "r²SCAN+rVV10 single point of a molecule in our DFT code, with a search for lower electronic states, 2 runs (2 to 10 atoms): 32 to 39 s each on 8 vCPUs (AMD EPYC).", "rev-vdW-DF2 single point of a molecule in our DFT code, with a search for lower electronic states, 2 runs (2 to 10 atoms): 18 to 26 s each on 8 vCPUs (AMD EPYC).", "RPBE single point of a molecule in our DFT code, with a search for lower electronic states, 2 runs (2 to 10 atoms): 9 to 13 s each on 8 vCPUs (AMD EPYC).", "HSE06-D3(BJ) single point of a molecule in our DFT code, with a search for lower electronic states, 2 runs (2 to 10 atoms): 19 to 29 s each on 8 vCPUs (AMD EPYC).", "ωB97M-V single point of a molecule in our DFT code, with a search for lower electronic states, 2 runs (2 to 10 atoms): 66 to 83 s each on 8 vCPUs (AMD EPYC).", "r²SCAN+rVV10 single point of a molecule in our DFT code, with a search for lower electronic states, 2 runs (20 to 28 atoms): 36 to 44 s each on 16 vCPUs (AMD EPYC).", "rev-vdW-DF2 single point of a molecule in our DFT code, with a search for lower electronic states, 2 runs (20 to 28 atoms): 24 s each on 16 vCPUs (AMD EPYC).", "RPBE single point of a molecule in our DFT code, with a search for lower electronic states, 2 runs (20 to 28 atoms): 15 to 16 s each on 16 vCPUs (AMD EPYC).", "HSE06-D3(BJ) single point of a molecule in our DFT code, with a search for lower electronic states, 2 runs (20 to 28 atoms): 13 to 15 s each on one H200.", "ωB97M-V single point of a molecule in our DFT code, with a search for lower electronic states, 2 runs (20 to 28 atoms): 17 to 29 s each on one H200."]}